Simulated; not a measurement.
{"title": "SbH* → Sb* + H*, bridging the two atoms of one dimer (Si and Si) on Si(001)-2×1", "sort": "decomposition of an adsorbed fragment", "process": "epitaxy on Si from the vapour, or its doping, pretreatment or contamination", "equation": "SbH* → Sb* + H*", "surface": "Si(001)-2×1: rows of dimers, eight to a cell. It is clean but for the reacting site. The site is the two atoms of one dimer (Si and Si), which the group bridges. In the equation, * marks a group on the surface.", "series": [{"series": "decomposition of an adsorbed fragment, as the reaction changes (crystal: Si; face: (001)-2×1; cover of the other sites: none; bridging the two atoms of one dimer (Si and Si))", "what_changes": "the reaction", "here": "SbH* → Sb* + H*"}, {"series": "decomposition of an adsorbed fragment, as the crystal changes (reaction: SbH* → Sb* + H*; face: (001)-2×1; cover of the other sites: none; site: the two atoms of one dimer, bridged)", "what_changes": "the crystal", "here": "Si, bridging the two atoms of one dimer (Si and Si)"}, {"series": "decomposition of an adsorbed fragment, as the crystal changes (reaction: SbH* → Sb* + H*; face: (001)-2×1; cover of the other sites: none; strain: that of growth on Si; bridging the two atoms of one dimer (Si and Si))", "what_changes": "the crystal", "here": "Si"}, {"series": "decomposition of an adsorbed fragment, as the site changes (reaction: SbH* → Sb* + H*; crystal: Si; face: (001)-2×1; cover of the other sites: none)", "what_changes": "the site", "here": "bridging the two atoms of one dimer (Si and Si)"}, {"series": "decomposition of an adsorbed fragment, as the top layers change (reaction: SbH* → Sb* + H*; crystal: Si; face: (001)-2×1; cover of the other sites: none; site: the two atoms of one dimer, bridged)", "what_changes": "the top layers", "here": "the crystal's own, bridging the two atoms of one dimer (Si and Si)"}], "method": {"slab": "The slab has 7 atomic layers, and was built at the bulk's r²SCAN+rVV10 lattice constants. Its lowest two layers are held, as is the underside's ending of H. The top's reconstruction and cover were chosen, and weren't tested against others. For this record DFT relaxed all but the 64 held atoms of the slab's 146 (Si₁₁₂SbH₃₃), in a periodic cell of 15.37 by 15.37 Å at 90° (2.36 nm²) that is 25 Å high.", "dft": "Plane-wave PAW DFT in our DFT code, with a cutoff of 510 eV (around which the plane waves fade out), the single k-point (0.25, 0.25), Gaussian smearing of 0.02 eV and a dipole correction. Structures were converged on r²SCAN+rVV10's own forces, to 0.03 eV/Å unless a doubt says otherwise, by our optimiser, in which a learned potential only chooses the next point. Each energy is then a single point with a search for lower electronic states, magnetic ones included. The values in HSE06-D3(BJ), rev-vdW-DF2 and RPBE are such single points on r²SCAN+rVV10's structures, and not those methods' own minima or saddles. RPBE has no dispersion term, so can put a state that dispersion binds, as it does a large adsorbed molecule, far too high.", "search": "Paths were searched with the potential PET-MAD (PET-MAD-S 1.6, learned from r²SCAN without spin), with D3(BJ) added. From 4 choices of reacting atoms it relaxed 101 poses with the bonds half made, tried to climb from 7 of them to saddles, and drove the bonds from 10 other starts, and found 15 paths, repeats included. 3 of the lowest paths were then tried in DFT. The record gives one that runs downhill from the gas if there is one, and otherwise the lowest, preferring those without side reactions. Each saddle has a negative curvature in DFT, and was followed down on both sides. A lower path, or another reaction altogether, may exist.", "zero_point_terms": "They are harmonic, from the vibrations of 8 atoms at and around the reacting bonds, with all the others held. Each is for r²SCAN+rVV10's own states, and needn't suit a method whose value is between others.", "warnings": "The optimiser's points go through the program's interface for dynamics, which can warn of a trajectory's energy whenever the search jumps to an unrelated structure. A real change of electronic state at a given structure shows against its single point, and is then listed as a doubt."}, "known_errors": ["This sort of step missed our check against measurements. Against a barrier that we estimated from the measured lifetime of SiH₃ on Si(001) and an assumed prefactor, with zero-point terms added and the lowest of our mechanisms, r²SCAN+rVV10 was 0.34 eV too low (36% of its size). On the same structures the error was 0.34 eV (37%) in HSE06-D3(BJ), 0.53 eV (56%) in rev-vdW-DF2, 0.40 eV (43%) in RPBE.", "In 94 random steps of this kind, a second search with two to four times the tries found a path more than 0.1 eV lower, or one with no barrier, in 6, where barriers averaged 1.0 eV. Six slower ones hadn't ended, and neither search can find a mechanism that wasn't among its routes.", "On our structures, mostly of non-metals, VASP's single points repeated 133 of r²SCAN+rVV10's barriers to 0.008 eV on average (1% of their mean size), and 159 reaction energies to 0.012 eV (1%). A finer k-mesh moved such values by under 0.01 eV on average (under 1%), and by 0.17 eV at most.", "Energies are electronic ones, extrapolated to no smearing, with no zero-point, thermal or entropy terms and no spin–orbit coupling. They hold for this slab and coverage, and the slab's size wasn't varied for this case."], "reacting_bonds": {"site_and_mechanism": "the group's H moves to a surface Si atom that is two bonds from its site", "bonds_to_form": ["H146–Si8"], "bonds_to_break": ["Sb145–H146"]}, "outcome": "One saddle was found on the path.", "values": [{"quantity": "barrier", "definition": "The energy of the saddle less that of the surface before the step.", "eV": {"r²SCAN+rVV10": 0.39, "HSE06-D3(BJ)": 0.54, "rev-vdW-DF2": 0.36, "RPBE": 0.37}, "agreement": "The slab's 3 methods with dispersion span 0.18 eV, or 46% of r²SCAN+rVV10's value.", "zero_point_term_to_add_eV": {"r²SCAN+rVV10": -0.05}}, {"quantity": "reverse barrier", "definition": "The energy of the saddle less that of the path's end.", "eV": {"r²SCAN+rVV10": 0.85, "HSE06-D3(BJ)": 0.89, "rev-vdW-DF2": 0.8, "RPBE": 0.77}, "agreement": "The slab's 3 methods with dispersion span 0.09 eV, or 11% of r²SCAN+rVV10's value.", "zero_point_term_to_add_eV": {"r²SCAN+rVV10": -0.1}}, {"quantity": "reaction energy", "definition": "The energy of the path's end less that of the surface before the step. It's negative where the step releases energy. The product is the minimum in which this path ends, and may not be the lowest.", "eV": {"r²SCAN+rVV10": -0.47, "HSE06-D3(BJ)": -0.35, "rev-vdW-DF2": -0.44, "RPBE": -0.4}, "agreement": "The slab's 3 methods with dispersion agree on the sign, and span 0.12 eV, or 26% of r²SCAN+rVV10's value. RPBE, without dispersion, has the same sign as r²SCAN+rVV10.", "zero_point_term_to_add_eV": {"r²SCAN+rVV10": 0.04}}], "rate_constants": {"about": "log₁₀ of rates in s⁻¹ over one saddle at one site, by harmonic transition-state theory. Each takes its method's energies, and r²SCAN+rVV10's quantum vibrations of the atoms that the zero-point terms cover, with those under 50 cm⁻¹ raised to that. The spread is that of the methods with dispersion. It isn't the whole error, since tunnelling, other paths, anharmonic motion and the other atoms' entropy are left out. None is given where a barrier is too low for the theory, or from a molecule that the method binds by under 3kT. They haven't been checked against measurements, and aren't rates of growth or etching.", "tables": [{"of": "From the surface before the step over the saddle.", "rates": [{"celsius": 400, "log10_per_second": {"r²SCAN+rVV10": 10.1, "HSE06-D3(BJ)": 9.0, "rev-vdW-DF2": 10.3, "RPBE": 10.2}, "spread_in_decades": 1.3}, {"celsius": 600, "log10_per_second": {"r²SCAN+rVV10": 10.7, "HSE06-D3(BJ)": 9.8, "rev-vdW-DF2": 10.9, "RPBE": 10.8}, "spread_in_decades": 1.1}, {"celsius": 800, "log10_per_second": {"r²SCAN+rVV10": 11.1, "HSE06-D3(BJ)": 10.4, "rev-vdW-DF2": 11.2, "RPBE": 11.2}, "spread_in_decades": 0.8}, {"celsius": 1000, "log10_per_second": {"r²SCAN+rVV10": 11.4, "HSE06-D3(BJ)": 10.8, "rev-vdW-DF2": 11.5, "RPBE": 11.4}, "spread_in_decades": 0.7}]}, {"of": "Backwards from the path's end over the saddle.", "rates": [{"celsius": 400, "log10_per_second": {"r²SCAN+rVV10": 7.3, "HSE06-D3(BJ)": 7.0, "rev-vdW-DF2": 7.7, "RPBE": 7.9}, "spread_in_decades": 0.7}, {"celsius": 600, "log10_per_second": {"r²SCAN+rVV10": 8.6, "HSE06-D3(BJ)": 8.4, "rev-vdW-DF2": 8.9, "RPBE": 9.1}, "spread_in_decades": 0.5}, {"celsius": 800, "log10_per_second": {"r²SCAN+rVV10": 9.5, "HSE06-D3(BJ)": 9.3, "rev-vdW-DF2": 9.7, "RPBE": 9.9}, "spread_in_decades": 0.4}, {"celsius": 1000, "log10_per_second": {"r²SCAN+rVV10": 10.1, "HSE06-D3(BJ)": 10.0, "rev-vdW-DF2": 10.3, "RPBE": 10.4}, "spread_in_decades": 0.3}]}]}, "notes": ["A separate search over sites and conformers found no product of this equation alone that lies more than 0.05 eV below this path's.", "HSE06-D3(BJ)'s values are less sure, since the program warned of the surface before the step, the saddle and the path's end (dispersion reference change)."], "states": {"about": "All of these are r²SCAN+rVV10's, unless a key names another method. An atom's number is its place in the cell, and a bonded neighbour is any atom within about 1.3 times the sum of the covalent radii, which at a saddle can be a mere contact. Energies count from the surface before the step, with any arriving gas far away. An imaginary wavenumber is from DFT's curvature along a direction that the optimiser's model gave, so its size is a lower limit. Stiff vibrations are the harmonic ones above 1300 cm⁻¹, of the atoms around the reacting bonds alone. Bader's charges are left out where their basins were doubtful, and on a slab with covalent bonds between like atoms, where their signs can mislead. Löwdin's are on another scale, and are too positive by the electrons that their orbitals miss, as their mean shows. A slab's gap and edges are those of the whole thin slab at its k-points, surface states and underside included, so they aren't the material's own. Those points omit Γ, so they can overstate even the slab's gap, and serve only to compare states. The dipole is the whole cell's, and is positive where its positive end is on top.", "in_order": [{"state": "the surface before the step", "is": "a minimum", "energy_eV": 0.0, "lengths_Å": {"H146–Si8": 5.95, "Sb145–H146": 1.72}, "stiff_vibrations_per_cm": [1871], "bonded_neighbours_Å": {"Si8": "Si7 2.33, Si20 2.38, Si24 2.38", "Sb145": "H146 1.72, Si11 2.60, Si12 2.62", "H146": "Sb145 1.72"}, "loewdin_charges_e": {"Si8": -0.14, "Sb145": 0.22, "H146": -0.05, "mean of all atoms": 0.04}, "gap_eV": {"r²SCAN+rVV10": 0.61, "HSE06-D3(BJ)": 0.99}, "band_edges_from_the_vacuum_eV": {"r²SCAN+rVV10": {"highest_filled": -5.23, "lowest_empty": -4.61}, "HSE06-D3(BJ)": {"highest_filled": -5.4, "lowest_empty": -4.4}}, "dipole_e_Å": -0.17}, {"state": "the path's start", "is": "a minimum", "energy_eV": 0.0, "lengths_Å": {"H146–Si8": 3.17, "Sb145–H146": 1.72}}, {"state": "the saddle", "is": "a saddle", "energy_eV": 0.39, "lengths_Å": {"H146–Si8": 1.7, "Sb145–H146": 2.24}, "angles_deg": {"Sb145–H146–Si8": 147}, "imaginary_wavenumber_per_cm": 529, "bonded_neighbours_Å": {"Si8": "H146 1.70, Si7 2.35, Si24 2.36, Si20 2.43", "Sb145": "Si12 2.56, Si11 2.58", "H146": "Si8 1.70"}, "loewdin_charges_e": {"Si8": 0.0, "Sb145": 0.08, "H146": -0.04, "mean of all atoms": 0.04}, "gap_eV": {"r²SCAN+rVV10": 0.42, "HSE06-D3(BJ)": 0.71}, "dipole_e_Å": -0.22}, {"state": "the path's end", "is": "a minimum", "energy_eV": -0.47, "lengths_Å": {"H146–Si8": 1.49, "Sb145–H146": 3.47}, "stiff_vibrations_per_cm": [2152], "bonded_neighbours_Å": {"Si8": "H146 1.49, Si24 2.33, Si20 2.33, Si7 2.37", "Sb145": "Si11 2.60, Si12 2.82, Si7 2.87", "H146": "Si8 1.49"}, "loewdin_charges_e": {"Si8": 0.16, "Sb145": 0.15, "H146": -0.05, "mean of all atoms": 0.04}, "gap_eV": {"r²SCAN+rVV10": 0.56, "HSE06-D3(BJ)": 0.94}, "dipole_e_Å": -0.16, "other_bonds_since_the_reactants": "Si7–Sb145 formed"}]}, "structures": {"about": "Positions in Å of the reacting groups and the atoms that hold them, with the vacuum along +z. The slab is periodic in its plane, so two bonded atoms may be printed a cell apart. The minima and saddles are r²SCAN+rVV10's.", "the path's start": "Si7 8.73 3.79 14.55; Si8 10.95 3.84 15.26; Si11 8.51 7.69 14.89; Si12 10.87 7.69 14.86; Si20 11.43 2.02 13.81; Si24 11.42 5.66 13.80; Sb145 9.69 7.76 17.20; H146 9.71 6.04 17.18", "the saddle": "Si7 8.58 3.77 14.50; Si8 10.81 4.02 15.20; Si11 8.55 7.57 14.98; Si12 10.90 7.68 14.86; Si20 11.47 2.06 13.91; Si24 11.44 5.73 13.70; Sb145 9.88 7.13 17.14; H146 10.51 5.08 16.49", "the path's end": "Si7 8.57 4.12 15.03; Si8 10.92 3.86 14.89; Si11 8.34 7.60 14.73; Si12 10.66 7.50 14.91; Si20 11.48 1.92 13.73; Si24 11.44 5.73 13.61; Sb145 9.04 6.28 16.86; H146 11.51 3.94 16.26"}, "run_times": ["relaxations with the learned potential PET-MAD and D3(BJ) (146 atoms): 22 s on 8 vCPUs (AMD EPYC).", "r²SCAN+rVV10 relaxation in our DFT code, with the learned potential PET-MAD choosing the steps, 8 runs (146 atoms): 60 to 234 s each on 16 vCPUs (AMD EPYC, Intel Xeon).", "r²SCAN+rVV10 single point in our DFT code, with a search for lower electronic states, 11 runs (146 atoms): 166 to 498 s each on 16 vCPUs (AMD EPYC, Intel Xeon).", "search for the step's paths with the learned potential PET-MAD and D3(BJ) (146 atoms): 1,430 s on 16 vCPUs (AMD EPYC).", "r²SCAN+rVV10 search for saddles and their ends in our DFT code, with the learned potential PET-MAD choosing the steps (146 atoms): 3,158 s on 16 vCPUs (Intel Xeon).", "rev-vdW-DF2 single point in our DFT code, with a search for lower electronic states (146 atoms): 66 s on 16 vCPUs (AMD EPYC).", "RPBE single point in our DFT code, with a search for lower electronic states (146 atoms): 40 s on 16 vCPUs (AMD EPYC).", "HSE06-D3(BJ) single point in our DFT code, with a search for lower electronic states (146 atoms): 1,263 s on 16 vCPUs (AMD EPYC 9755).", "rev-vdW-DF2 single points on 2 structures in our DFT code, with a search for lower electronic states (146 atoms): 581 s on 16 vCPUs (Intel Xeon).", "RPBE single points on 2 structures in our DFT code, with a search for lower electronic states (146 atoms): 111 s on 16 vCPUs (AMD EPYC).", "HSE06-D3(BJ) single points on 2 structures in our DFT code, with a search for lower electronic states (146 atoms): 1,545 s on 16 vCPUs (AMD EPYC).", "r²SCAN+rVV10 force constants by finite differences in our DFT code, 3 runs (146 atoms): 481 to 835 s each on 16 vCPUs (AMD EPYC, Intel Xeon).", "search for the lowest product with the learned potential PET-MAD and D3(BJ) (146 atoms): 549 s on 16 vCPUs (AMD EPYC)."]}